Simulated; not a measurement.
{"formula": "Mg3(PO4)2", "space_group": "P2_1/c", "property": "pair of antisites", "of": {"defect": "O and P on each other's sites", "ends_as": "another defect, in which an exchanged atom lies far from the site that it was given", "charge": 0}, "method": {"name": "r²SCAN supercell, relaxed in a fixed cell", "program": "dft", "known_error": "It wasn't checked against measurement; in our tests larger cells changed it by up to 0.52 eV, and may change it by more where the two atoms aren't neighbours or leave their sites."}, "notes": ["Two nearby atoms of unlike elements, from among O and P, were exchanged in a supercell of 104 atoms that repeats every 11.2 Å, and all atoms were relaxed in the fixed cell.", "Only the neutral defect was calculated, though in a crystal with a gap a charged one may cost less.", "An element's sites are numbered in the order in which the structure lists them.", "The remaining notes are on the crystal's structure and ground state.", "The gap in r²SCAN is typically 20 to 30% too narrow, by our tests."], "caution": "Some of these results are doubtful; see the notes after them.", "structure": {"cell": {"a": 5.899, "b": 4.735, "c": 10.198, "beta": 90.6}, "sites": [["Mg", "2a", 0, 0, 0], ["Mg", "4e", 0.2614, 0.0121, 0.7228], ["P", "4e", 0.2444, 0.5756, 0.903], ["O", "4e", 0.033, 0.7306, 0.8384], ["O", "4e", 0.2249, 0.2454, 0.3957], ["O", "4e", 0.2437, 0.6876, 0.0445], ["O", "4e", 0.442, 0.6911, 0.8231]], "relaxed_in": "r²SCAN", "starting_structure": "a calculated one from the Materials Project"}, "values": {"energy_to_exchange_two_nearby_atoms_eV": 13.94}, "ground_state": {"method": "r²SCAN", "program": "dft", "energy_above_hull_meV_per_atom": 0, "magnetic_order": "none"}, "notes_on_the_results": {"notes": ["The cheapest pair that stays exchanged is O3–P (3.31 Å), whose exchange takes 13.94 eV.", "The exchanged P ends 1.2 Å and the exchanged O ends 0.9 Å from the site that it was given, so the energy is that of what the swap turns into, and not of a plain pair of antisites. The distances that shorten by 0.4 Å or more, to under 3.6 Å, are 1 O–P from 3.20 to 1.55 Å, 1 O–P from 2.90 to 1.60 Å, 1 Mg–P from 4.00 to 3.05 Å, 2 Mg–O from 3.27 to 2.83 Å, 1 O–P from 3.59 to 2.73 Å, 1 O–P from 3.31 to 2.85 Å and 7 more, which may include new bonds. In all, 2 O and 1 P move by 0.8 to 1.2 Å.", "The crystal's gap in r²SCAN is 6.17 eV, and the swap leaves 2.0 electrons in it, about 1.8 eV above the valence band, and 2.0 electrons in it, about 2.2 eV above the valence band, and 2.0 empty states in it, about 5.6 eV above the valence band.", "A learned potential (PET-OMat) gave DFT its first guesses, and found no other low minimum by pushing the atoms around this pair, leaving aside any in which it goes back. Also relaxed: O4–P (3.57 Å), 0.07 eV higher; O2–P (3.56 Å), 1.09 eV higher; O1–P (3.36 Å), 6.12 eV higher. O2–P (1.53 Å), O3–P (1.54 Å), O4–P (1.53 Å), O1–P (1.58 Å) and O2–P (3.22 Å) don't count, since on relaxing one of the two atoms goes back to its own site. But the exchange of O2–P (1.53 Å) then leaves another defect, with an atom of O 0.8 Å from the nearest O site. That takes only about 7.5 eV, on the relaxation's k-points and with no further check, so the crystal may disorder more easily than its swap suggests. Further pairs were relaxed only with that potential, which puts O1–P (3.44 Å), O4–P (3.48 Å) and O3–P (3.19 Å) higher, though it can misrank them. The relaxation kept any symmetry that the pair has, which may be all that stops its atoms from going back."]}, "run_times": {"this_property": ["The learned potential PET-OMat, relaxations of a supercell with an antisite pair, 2 runs (104 atoms): 2.2 min (4 defect positions) and 6.0 min (8 defect positions) on 16 vCPUs (AMD EPYC).", "r²SCAN relaxation in a fixed cell, 14 runs (104 atoms, 5 k-points): from 38 s (9 steps) to 7.6 min (spin-polarised, 29 steps) on 16 vCPUs (Intel Xeon), summing to 32 min.", "r²SCAN single point, 20 runs: from 20 s (26 atoms, 64 k-points) to 72 s (104 atoms, 5 k-points, spin-polarised) on 16 vCPUs (Intel Xeon), summing to 14 min.", "r²SCAN single point (26 atoms, 20 k-points): 14 s on 4 vCPUs (Intel Xeon).", "Together these used 15 vCPU-hours.", "Its runs, timed or not, include those on the perfect crystal."]}}